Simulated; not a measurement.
{"formula": "BaV10O17", "space_group": "C2/c", "property": "effective masses", "method": {"name": "r²SCAN+U without spin–orbit coupling or phonons, as the bare bands' conductivity masses, averaged over each edge's carriers at 300 K", "program": "The DFT code and BoltzTraP2 26.3.1"}, "notes": ["A carrier's mass is the harmonic mean over directions.", "The distance to the next band is the least at one k-point, among the states within 0.1 eV of the edge.", "A density-of-states mass is that of one band with both spins which would hold as many carriers.", "The moments are held in their order, which a real crystal may have lost at 300 K. Another order, even of nearly the same energy, can halve or double a heavy mass.", "Values are capped at 50 mₑ. A heavier mass is only rough, and the interpolation's noise can make it far too light.", "These masses can depend strongly on the U, and with the same U two codes differed by a quarter in one of our tests. Real carriers in such a crystal may hop as small polarons, which are left out.", "Coordinates of k are in the reciprocal axes of the conventional cell.", "The remaining notes are on the crystal's structure and ground state.", "In our tests on oxides, the gap in r²SCAN with a U missed measured ones by 0.5 eV on average, and was about as often too wide as too narrow.", "r²SCAN+U can choose the wrong magnetic order, or give one to a crystal that really has none."], "caution": "Some of these results are doubtful; see the notes after them.", "structure": {"cell": {"a": 18.831, "b": 5.963, "c": 14.054, "beta": 129.77}, "sites": [["Ba", "4e", 0, 0.1212, 0.25], ["V", "8f", 0.0889, 0.3694, 0.1026], ["V", "8f", 0.0919, 0.3692, 0.9148], ["V", "8f", 0.093, 0.1234, 0.5926], ["V", "8f", 0.2283, 0.3784, 0.8805], ["V", "8f", 0.233, 0.1256, 0.3922], ["O", "4e", 0, 0.6287, 0.25], ["O", "8f", 0.0347, 0.1346, 0.9619], ["O", "8f", 0.0404, 0.3886, 0.4633], ["O", "8f", 0.1289, 0.1176, 0.2121], ["O", "8f", 0.1427, 0.3709, 0.7192], ["O", "8f", 0.1741, 0.137, 0.9194], ["O", "8f", 0.1739, 0.3904, 0.4184], ["O", "8f", 0.1943, 0.3674, 0.1025], ["O", "8f", 0.2019, 0.1283, 0.6076]], "relaxed_in": "r²SCAN+U (U = 1 eV on V)", "starting_structure": "a calculated one from the Materials Project"}, "values": {"electron_mass_mₑ": 9.8, "electron_masses_by_direction_mₑ": {"at 9° from a": 6.6, "along b": 13, "at 9° from the normal to the ab plane": 14}, "electron_density_of_states_mass_mₑ": 6.0, "effective_density_of_conduction_states_at_300_K_per_cm3": 3.6e+20, "conduction_bottom_at": "near k = (0.99, 0, −0.23)", "distance_to_the_next_conduction_band_of_its_spin_eV": 0.0, "distance_to_the_conduction_bottom_of_the_other_spin_eV": 0.48, "hole_mass_mₑ": 24, "hole_masses_by_direction_mₑ": {"along b": 14, "at 16° from the normal to the bc plane": 24, "at 16° from c": "over 50"}, "hole_density_of_states_mass_mₑ": 11, "effective_density_of_valence_states_at_300_K_per_cm3": 8.9e+20, "valence_top_at": "Γ", "distance_to_the_next_valence_band_of_its_spin_eV": 0.0, "distance_to_the_valence_top_of_the_other_spin_eV": 0.06}, "ground_state": {"method": "r²SCAN+U", "program": "dft", "energy_above_hull_meV_per_atom": 0, "magnetic_order": "ferrimagnetic", "kind_of_order_is_decided_in_this_method": false}, "notes_on_the_results": {"notes": ["Holes, whose edge lies at Γ: 13.9 mₑ along b, 23.7 at 16° from the normal to the bc plane and 85 at 16° from c, with a harmonic mean of 23.8. Their density-of-states mass, that of one band with both spins which would hold as many carriers as all their valleys do, is 10.8 mₑ. At the edge's own wavevector, the next band of its spin lies 0.06 eV lower. Among the states within 0.1 eV of the edge, that vertical distance falls to zero. The other spin's edge lies about 0.06 eV lower.", "HSE06 puts the conduction bottom at zone-boundary point k = (1, 0, 0), so the electrons' masses may differ from these.", "The gap of these bands, 0.84 eV, is well under HSE06's, 1.97, but HSE06 can overstate the gaps of such compounds, so either may be the nearer.", "The remaining notes are on the crystal's structure and ground state.", "The magnetic order is undecided, since the lowest states are too close to rank with confidence."], "on_the_method": {"known_error": "We have no test on magnets or on bands as narrow as its electrons' and holes', whose masses depend strongly on the functional and the U, and whose real carriers often hop as small polarons."}}, "run_times": {"this_property": ["r²SCAN+U single point with band energies, 9 runs (56 atoms, 80 k-points, spin-polarised): from 1.8 min (bands at 2 k-points) to 6.3 min (bands at 160 k-points) on 16 vCPUs (AMD EPYC), summing to 35 min.", "BoltzTraP2, band interpolation and Boltzmann transport (56 atoms, 37 bands, 218 irreducible k-points): 8 s on 4 vCPUs (Intel Xeon).", "Together these used 9.3 vCPU-hours."]}}